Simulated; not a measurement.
{"fragment": "cyclo[CCCHCHCH]", "formula": "C5H3", "face": "NbSi₂(10-12)", "about": "Part of a network of reactions for the thermal atomic layer deposition of NbSi2 on itself. The slab was cut from the crystal at rev-vdW-DF2's lattice (a = 4.810, c = 6.607 Å), and is 7.6 Å thick, with its lowest 52% of atoms held and Si outermost. In rev-vdW-DF2 it had the lowest surface energy, by only 1 to 3%, of 24 endings of 6 low-index faces that aren't polar, each in its smallest cell, at chemical potentials midway between those of the film's equilibria with its two neighbouring solids. In rev-vdW-DF2's tests of this slab with Cl, CO and an adatom, a finer k-mesh than the energies' moved an energy of adsorption by up to 0.006 eV (0.5%), a wider cell (where the site was the same) by 0.01 eV (1.0%), and more held layers by 0.03 eV (2.5%), where the percentages are of those energies' mean size.", "method": "Plane-wave PAW DFT. rev-vdW-DF2 made the structures and vibrations, from starts that learned potentials proposed, and r²SCAN+rVV10, optB88-vdW and RPBE are single points on those structures. optB88-vdW is close kin to rev-vdW-DF2, so their agreement shows little, and RPBE has no dispersion, so it binds large fragments too weakly. A star marks what is adsorbed. Each fragment is alone in its cell on a clean face, where a film that grows is crowded and rough. Energies are electronic, with no zero-point energy unless they say so. The slab is Nb27Si60, with its lowest 45 atoms held, in a cell of 1.53 nm² by 25 Å, with a dipole correction. Its k-mesh is 2×2 shifted for structures and 3×3 shifted for energies, which are extrapolated from a Gaussian smearing of 0.2 eV. Each energy had a search for lower electronic states. rev-vdW-DF2's also tested for a magnet, and the other methods have spin only where it found one. Free molecules and solids were relaxed in rev-vdW-DF2 too, in cells and meshes of their own, and each method has one cutoff for them and the slab. Atoms count as bonded within 1.22 times the sum of their covalent radii plus 0.1 Å, and hollows of different stacking aren't told apart. Wavenumbers are with the slab held still, so by the reduced mass the stretch of a bond to one of its atoms is too low, by up to about half where that atom is much the lighter.", "search": "The learned potential PET-MAD relaxed 112 starts, which were made by docking it at random sites. It then tried 96 changes to the lowest. Another learned potential relaxed 144 more starts. DFT relaxed 5 of the proposed structures.", "known_errors": ["Against 9 binding energies of H, O and small molecules on Ru, Rh and Ir, derived from measurements, the mean absolute error was 0.33 eV (29% of the mean size) in rev-vdW-DF2, 0.49 (43%) in r²SCAN+rVV10, 0.33 (29%) in optB88-vdW and 0.29 (25%) in RPBE. In rev-vdW-DF2, all of them were too strong. RPBE's error is mostly that of NH₃ and two alkanes, which it binds too weakly or not at all. In rev-vdW-DF2, 7 differences between them of over 0.2 eV (0.61 on average) were 25% off, and 100% had the right sign. So rev-vdW-DF2 missed our pass mark (0.2 eV and 25%, with differences under 50% off and 85% right in sign). Trends between faces are barely tested. No measured case had a halogen, a precursor or a large ligand, or was on Mo or a compound.", "A random 75 early fragments were searched again, about three times as hard and from another seed. In rev-vdW-DF2 that found a state over 0.1 eV lower (3% of a mean formation energy) in 6 of them, by at most 0.8 eV. The larger ones among them had had about 50 to 65 starts on PET-MAD, where later ones have 112."], "first_starts_that_became_something_else_on_PET-MAD": {"cyclo[CCCCHCH]* + H*": 1, "cyclo[C(C)CHCHCH]*": 1}, "formation_energy_eV": {"reaction": "5 CH4(g) → cyclo[CCCHCHCH]* + 8.5 H2(g)", "rev-vdW-DF2": 5.08, "r²SCAN+rVV10": 5.66, "optB88-vdW": 5.1, "RPBE": 6.65, "range": "1.57 eV, 28% of their mean size (0.58 eV without RPBE)", "signs": "agree"}, "in_rev-vdW-DF2": {"bonded": "C to 1 Nb and 1 Si (×2); C to 1 Nb (×3)", "bonds_to_the_slab_Å": {"C1–Si(s)": [1.89], "C1–Nb(s)": [2.32], "C2–Si(s)": [1.87], "C2–Nb(s)": [2.29], "C3–Nb(s)": [2.43], "C5–Nb(s)": [2.53], "C7–Nb(s)": [2.46]}, "own_bonds_Å": {"C1–C2": 1.48, "C2–C3": 1.43, "C3–H4": 1.09, "C3–C5": 1.42, "C5–H6": 1.09, "C1–C7": 1.43, "C5–C7": 1.42, "C7–H8": 1.09}, "bader_charge_e": -1.8, "bader_charges_e": {"C1": -0.79, "C2": -0.82, "C3": -0.13, "H4": 0.06, "C5": -0.13, "H6": 0.07, "C7": -0.12, "H8": 0.07}, "work_function_eV": {"clean": 4.98, "with_it": 4.56}, "d_band_centre_of_the_bonded_atoms_when_clean_eV": 0.64, "largest_move_of_a_slab_atom_Å": 1.22, "wavenumbers_cm-1": "192 202 275 307 357 443 596 656 804 820 827 876 886 1020 1043 1105 1119 1181 1319 1368 1386 3107 3122 3128", "poses_and_their_eV_above_it_on_the_structures_mesh": [["C to 1 Nb and 1 Si (×2); C to 1 Nb (×3)", 0.0], ["C to 1 Nb and 1 Si (×2)", 0.31], ["C to 1 Nb and 2 Si; C to 1 Nb and 1 Si; C to 1 Si", 0.36], ["C to 1 Nb and 1 Si (×2)", 0.37], ["C to 1 Nb and 1 Si (×2); C to 1 Nb (×2); C to 1 Si", 0.54]], "structure_Å": "C1 0.00 0.00 1.01; C2 -1.38 0.51 1.16; C3 -1.27 1.83 1.72; H4 -2.11 2.48 1.95; C5 0.10 2.15 1.90; H6 0.50 3.04 2.38; C7 0.87 1.03 1.48; H8 1.96 0.97 1.49; Nb(s) -0.38 1.69 -0.54; Si(s) 0.64 -1.12 -0.37; Si(s) -2.82 0.14 0.04"}, "notes_on_the_results": {"doubts": ["It moves an atom of the slab by 1.22 Å, so it doesn't simply lie on the face as that was cut."]}, "run_times": ["a search for a fragment's poses with the learned potential PET-MAD (95 atoms): 983 s on 16 vCPUs (Intel Xeon).", "relaxations with a learned potential, and not DFT (95 atoms): 30 s on one shared H100.", "rev-vdW-DF2 relaxation of a slab, 6 runs (87 to 95 atoms): 33 to 334 s each on 16 vCPUs (AMD EPYC, Intel Xeon).", "rev-vdW-DF2 single point on a slab, with a search for lower electronic states, 3 runs (87 to 95 atoms): 16 to 283 s each on 16 vCPUs (AMD EPYC, Intel Xeon).", "r²SCAN+rVV10 single point on a slab, with a search for lower electronic states, 2 runs (87 to 95 atoms): 89 to 161 s each on 16 vCPUs (AMD EPYC).", "optB88-vdW single point on a slab, with a search for lower electronic states, 2 runs (87 to 95 atoms): 48 to 53 s each on 16 vCPUs (AMD EPYC).", "RPBE single point on a slab, with a search for lower electronic states, 2 runs (87 to 95 atoms): 24 to 46 s each on 16 vCPUs (AMD EPYC).", "rev-vdW-DF2 force constants of an adsorbate by finite differences in the DFT code, 2 runs (95 atoms): 354 to 468 s each on 16 vCPUs (AMD EPYC)."]}